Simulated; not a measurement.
{"series": "Ions by the loss of Cp from HfCpBrₙ, in the gas", "what_changes": "the number of Br ligands, n", "about": "These values are gathered from the members' own records, and the series may have further members that aren't given here. A pair of members is compared in the methods that have both. The methods disagree on it if two put it in opposite orders, each by more than any stated margin, and it's otherwise too close to tell if one is within that margin. Signs are counted likewise. A percentage is null where the mean size is within the margin. Agreement between methods doesn't show that they're right.", "quantities": [{"quantity": "the threshold at 0 K of dissociative attachment, with the electron on what is lost, in eV", "methods_and_checks": ["A threshold is the least energy that an electron has to bring for the parts at rest, with no barrier or resonance calculated, and a negative one means that the step gives out energy. Single points in PySCF, in a triple-zeta basis with diffuse functions (quadruple zeta for CCSD(T)), on ωB97X-D3(BJ) structures, with a shared spin–orbit shift and, unless the value is vertical, zero-point energy. A member may never have been made. Each ion has the lowest form that any start reached. Other isomers weren't searched for, and may lie lower. Thresholds of attachment aren't checked against measurements."], "members": [{"member": "e⁻ + HfCp → Hf + Cp⁻", "note": "In the reference determinant of CCSD(T), HfCp is a mixture of spins (⟨S²⟩ is 0.97, against 0.75 for a pure doublet), which makes CCSD(T) and B2GP-PLYP-D3(BJ) less sure. One determinant may give only part of the spin–orbit lowering of the free Hf, so thresholds that produce it may be too high.", "ωB97M-V": 2.42, "PBE0-D3(BJ)": 2.54, "r²SCAN-D4": 2.57, "B2GP-PLYP-D3(BJ)": 2.48, "CCSD(T)": 2.56}, {"member": "e⁻ + HfCpBr → HfBr + Cp⁻", "note": "The methods disagree on the spin of HfCpBr: the triplet is lower in r²SCAN-D4, by up to 0.04 eV. The relaxed HfCpBr is taken as the singlet in every method. In ωB97M-V, HfCpBr is a mixture of spins (⟨S²⟩ is 0.48, against 0.00 for a pure singlet), and no energy is corrected for that. Its own record has more doubts.", "ωB97M-V": 2.9, "PBE0-D3(BJ)": 3.02, "r²SCAN-D4": 3.08, "B2GP-PLYP-D3(BJ)": 2.96, "CCSD(T)": 2.83}, {"member": "e⁻ + HfCpBr2 → HfBr2 + Cp⁻", "note": "In ωB97M-V, HfBr2 is a mixture of spins (⟨S²⟩ is 0.19, against 0.00 for a pure singlet), and no energy is corrected for that.", "ωB97M-V": 2.82, "PBE0-D3(BJ)": 3.0, "r²SCAN-D4": 3.03, "B2GP-PLYP-D3(BJ)": 3.0, "CCSD(T)": 2.89}, {"member": "e⁻ + HfCpBr3 → HfBr3 + Cp⁻", "ωB97M-V": 2.8, "PBE0-D3(BJ)": 2.76, "r²SCAN-D4": 2.64, "B2GP-PLYP-D3(BJ)": 2.91}], "agreement": {"margin": 0.05, "all methods": {"on_each_member's_sign": {"agree": 4, "disagree": 0}, "on_each_pair's_order": {"agree": 3, "disagree": 1, "too_close_to_tell": 2}}, "PBE0-D3(BJ) against ωB97M-V": {"on_each_member's_sign": {"agree": 4, "disagree": 0}, "on_each_pair's_order": {"agree": 4, "disagree": 0, "too_close_to_tell": 2}, "mean_difference": 0.095, "mean_absolute_difference_as_percent_of_the_mean_size": 4.2, "mean_absolute_difference_in_changes_between_members_as_percent_of_their_mean_size": 45.2}, "r²SCAN-D4 against ωB97M-V": {"on_each_member's_sign": {"agree": 4, "disagree": 0}, "on_each_pair's_order": {"agree": 4, "disagree": 0, "too_close_to_tell": 2}, "mean_difference": 0.095, "mean_absolute_difference_as_percent_of_the_mean_size": 6.4, "mean_absolute_difference_in_changes_between_members_as_percent_of_their_mean_size": 78.1}, "B2GP-PLYP-D3(BJ) against ωB97M-V": {"on_each_member's_sign": {"agree": 4, "disagree": 0}, "on_each_pair's_order": {"agree": 3, "disagree": 0, "too_close_to_tell": 3}, "mean_difference": 0.103, "mean_absolute_difference_as_percent_of_the_mean_size": 3.7, "mean_absolute_difference_in_changes_between_members_as_percent_of_their_mean_size": 28.1}, "CCSD(T) against ωB97M-V": {"on_each_member's_sign": {"agree": 3, "disagree": 0}, "on_each_pair's_order": {"agree": 2, "disagree": 1}, "mean_difference": 0.0467, "mean_absolute_difference_as_percent_of_the_mean_size": 3.4, "mean_absolute_difference_in_changes_between_members_as_percent_of_their_mean_size": 43.7}}}, {"quantity": "the threshold at 0 K of dissociative ionisation, in eV", "methods_and_checks": ["A threshold is the least energy that an electron has to bring for the parts at rest, with no barrier or resonance calculated, and a negative one means that the step gives out energy. Single points in PySCF, in a triple-zeta basis with diffuse functions (quadruple zeta for CCSD(T)), on ωB97X-D3(BJ) structures, with a shared spin–orbit shift and, unless the value is vertical, zero-point energy. A member may never have been made. Each ion has the lowest form that any start reached. Other isomers weren't searched for, and may lie lower. The check that follows covers only the members that are marked as within it. On 16 measured thresholds of dissociative ionisation (of halomethanes, three hydrides and three carbonyls), ωB97M-V is off by a mean of 0.25 eV (2.1%), which passes the limit of 3% that was set beforehand, as do its trends."], "members": [{"member": "e⁻ + HfCp → Hf⁺ + Cp + 2 e⁻", "note": "In the reference determinant of CCSD(T), HfCp is a mixture of spins (⟨S²⟩ is 0.97, against 0.75 for a pure doublet), which makes CCSD(T) and B2GP-PLYP-D3(BJ) less sure. In ωB97M-V, Hf⁺ is a mixture of spins (⟨S²⟩ is 0.91, against 0.75 for a pure doublet), and no energy is corrected for that. Its own record has more doubts.", "ωB97M-V": 10.66, "PBE0-D3(BJ)": 10.84, "r²SCAN-D4": 10.8, "B2GP-PLYP-D3(BJ)": 10.81, "CCSD(T)": 10.8}, {"member": "e⁻ + HfCpBr → HfBr⁺ + Cp + 2 e⁻", "note": "The methods disagree on the spin of HfCpBr: the triplet is lower in r²SCAN-D4, by up to 0.04 eV. The relaxed HfCpBr is taken as the singlet in every method. In ωB97M-V, HfCpBr is a mixture of spins (⟨S²⟩ is 0.48, against 0.00 for a pure singlet), and no energy is corrected for that. Its own record has more doubts.", "ωB97M-V": 11.61, "PBE0-D3(BJ)": 11.59, "r²SCAN-D4": 11.52, "B2GP-PLYP-D3(BJ)": 11.68, "CCSD(T)": 11.65}, {"member": "e⁻ + HfCpBr2 → HfBr2⁺ + Cp + 2 e⁻", "ωB97M-V": 12.17, "PBE0-D3(BJ)": 12.02, "r²SCAN-D4": 11.95, "B2GP-PLYP-D3(BJ)": 12.16, "CCSD(T)": 12.2}, {"member": "e⁻ + HfCpBr3 → HfBr3⁺ + Cp + 2 e⁻", "ωB97M-V": 12.2, "PBE0-D3(BJ)": 12.03, "r²SCAN-D4": 11.9, "B2GP-PLYP-D3(BJ)": 12.26}], "agreement": {"margin": 0.05, "all methods": {"on_each_member's_sign": {"agree": 4, "disagree": 0}, "on_each_pair's_order": {"agree": 5, "disagree": 0, "too_close_to_tell": 1}}, "PBE0-D3(BJ) against ωB97M-V": {"on_each_member's_sign": {"agree": 4, "disagree": 0}, "on_each_pair's_order": {"agree": 5, "disagree": 0, "too_close_to_tell": 1}, "mean_difference": -0.04, "mean_absolute_difference_as_percent_of_the_mean_size": 1.1, "mean_absolute_difference_in_changes_between_members_as_percent_of_their_mean_size": 22.8}, "r²SCAN-D4 against ωB97M-V": {"on_each_member's_sign": {"agree": 4, "disagree": 0}, "on_each_pair's_order": {"agree": 5, "disagree": 0, "too_close_to_tell": 1}, "mean_difference": -0.117, "mean_absolute_difference_as_percent_of_the_mean_size": 1.6, "mean_absolute_difference_in_changes_between_members_as_percent_of_their_mean_size": 28.0}, "B2GP-PLYP-D3(BJ) against ωB97M-V": {"on_each_member's_sign": {"agree": 4, "disagree": 0}, "on_each_pair's_order": {"agree": 5, "disagree": 0, "too_close_to_tell": 1}, "mean_difference": 0.0675, "mean_absolute_difference_as_percent_of_the_mean_size": 0.6, "mean_absolute_difference_in_changes_between_members_as_percent_of_their_mean_size": 9.5}, "CCSD(T) against ωB97M-V": {"on_each_member's_sign": {"agree": 3, "disagree": 0}, "on_each_pair's_order": {"agree": 3, "disagree": 0}, "mean_difference": 0.07, "mean_absolute_difference_as_percent_of_the_mean_size": 0.6, "mean_absolute_difference_in_changes_between_members_as_percent_of_their_mean_size": 7.3}}}, {"quantity": "the threshold at 0 K of dissociative attachment, with the electron on what remains, in eV", "methods_and_checks": ["A threshold is the least energy that an electron has to bring for the parts at rest, with no barrier or resonance calculated, and a negative one means that the step gives out energy. Single points in PySCF, in a triple-zeta basis with diffuse functions (quadruple zeta for CCSD(T)), on ωB97X-D3(BJ) structures, with a shared spin–orbit shift and, unless the value is vertical, zero-point energy. A member may never have been made. Each ion has the lowest form that any start reached. Other isomers weren't searched for, and may lie lower. Thresholds of attachment aren't checked against measurements."], "members": [{"member": "e⁻ + HfCpBr → HfBr⁻ + Cp", "note": "The methods disagree on the spin of HfCpBr: the triplet is lower in r²SCAN-D4, by up to 0.04 eV. The relaxed HfCpBr is taken as the singlet in every method. In ωB97M-V, HfCpBr is a mixture of spins (⟨S²⟩ is 0.48, against 0.00 for a pure singlet), and no energy is corrected for that.", "ωB97M-V": 4.13, "PBE0-D3(BJ)": 4.04, "r²SCAN-D4": 3.98, "B2GP-PLYP-D3(BJ)": 4.22, "CCSD(T)": 4.05}, {"member": "e⁻ + HfCpBr2 → HfBr2⁻ + Cp", "ωB97M-V": 3.25, "PBE0-D3(BJ)": 3.38, "r²SCAN-D4": 3.42, "B2GP-PLYP-D3(BJ)": 3.41, "CCSD(T)": 3.25}, {"member": "e⁻ + HfCpBr3 → HfBr3⁻ + Cp", "ωB97M-V": 3.2, "PBE0-D3(BJ)": 3.26, "r²SCAN-D4": 3.12, "B2GP-PLYP-D3(BJ)": 3.39}], "agreement": {"margin": 0.05, "all methods": {"on_each_member's_sign": {"agree": 3, "disagree": 0}, "on_each_pair's_order": {"agree": 2, "disagree": 0, "too_close_to_tell": 1}}, "PBE0-D3(BJ) against ωB97M-V": {"on_each_member's_sign": {"agree": 3, "disagree": 0}, "on_each_pair's_order": {"agree": 2, "disagree": 0, "too_close_to_tell": 1}, "mean_difference": 0.0333, "mean_absolute_difference_as_percent_of_the_mean_size": 2.6, "mean_absolute_difference_in_changes_between_members_as_percent_of_their_mean_size": 23.7}, "r²SCAN-D4 against ωB97M-V": {"on_each_member's_sign": {"agree": 3, "disagree": 0}, "on_each_pair's_order": {"agree": 2, "disagree": 0, "too_close_to_tell": 1}, "mean_difference": -0.02, "mean_absolute_difference_as_percent_of_the_mean_size": 3.8, "mean_absolute_difference_in_changes_between_members_as_percent_of_their_mean_size": 34.4}, "B2GP-PLYP-D3(BJ) against ωB97M-V": {"on_each_member's_sign": {"agree": 3, "disagree": 0}, "on_each_pair's_order": {"agree": 2, "disagree": 0, "too_close_to_tell": 1}, "mean_difference": 0.147, "mean_absolute_difference_as_percent_of_the_mean_size": 4.2, "mean_absolute_difference_in_changes_between_members_as_percent_of_their_mean_size": 10.8}, "CCSD(T) against ωB97M-V": {"on_each_member's_sign": {"agree": 2, "disagree": 0}, "on_each_pair's_order": {"agree": 1, "disagree": 0}, "mean_difference": -0.04, "mean_absolute_difference_as_percent_of_the_mean_size": 1.1, "mean_absolute_difference_in_changes_between_members_as_percent_of_their_mean_size": 9.1}}}]}